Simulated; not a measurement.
{"formula": "ZrNbNiP", "space_group": "P2_1/m", "property": "relaxed structure and formation energy", "method": {"name": "r²SCAN", "program": "dft", "known_error": "On compounds other than oxides and halides in our tests, it missed measured formation enthalpies by 0.06 eV per atom and volumes by 1.6% on average. Its competing phases and elements may have used any of our builds. Put on one zero, their energies agreed within 0.13 meV per atom in nine of ten, but about one magnetic run in fifty ended in another state."}, "notes": ["A learned potential took the relaxation's first steps, and DFT finished it. No distortion of lower symmetry was looked for, except any that an order of spins or orbitals brings, so the crystal may be unstable against one.", "The hull is built from a list of measured and predicted phases of these elements, in the same method. Most of those were relaxed by a learned potential and then loosely by DFT, which in a few left the potential's cell as it was.", "In our tests the cohesive energies of 22 transition metals missed by 0.4 eV per atom on average, and a compound carries its elements' errors in proportion.", "The states at the Fermi level are averaged over about 0.1 eV.", "Our list of phases has no other structure of this formula, so none was compared."], "values": {"formation_energy_eV_per_atom": -0.928, "energy_above_hull_meV_per_atom": 54, "cohesive_energy_eV_per_atom": 5.97, "band_gap_eV": 0.0, "states_at_fermi_level_per_eV_per_atom": 0.78, "unenhanced_sommerfeld_coefficient_mJ_per_K2_per_mol_of_atoms": 1.84, "density_g_per_cm3": 7.32, "volume_Å3_per_atom": 15.52, "magnetic_order": "none", "dimensions_of_bonding": 3, "is_polar": false, "nearest_neighbours_Å": {"Ni–P": 2.24, "Nb–Ni": 2.58, "Zr–Ni": 2.68}, "neighbours": {"Zr": "3 Ni (2 at 2.68 and 1 at 2.87 Å), 4 P (1 at 2.71, 2 at 2.72 and 1 at 2.78 Å), 3 Nb (2 at 3.18 and 1 at 3.55 Å) and 6 Zr (2 at 3.25, 2 at 3.38 and 2 at 3.57 Å)", "Nb": "4 Ni (2 at 2.58, 1 at 2.71 and 1 at 2.73 Å), 3 P (2 at 2.62 and 1 at 2.74 Å), 6 Nb (2 at 3.17, 2 at 3.39 and 2 at 3.57 Å) and 3 Zr (2 at 3.18 and 1 at 3.55 Å)", "Ni": "2 P at 2.24 Å (106° apart), 4 Nb (2 at 2.58, 1 at 2.71 and 1 at 2.73 Å) and 3 Zr (2 at 2.68 and 1 at 2.87 Å)", "P": "2 Ni at 2.24 Å (106° apart), 3 Nb (2 at 2.62 and 1 at 2.74 Å) and 4 Zr (1 at 2.71, 2 at 2.72 and 1 at 2.78 Å)"}, "shortest_distances_of_other_pairs_Å": {"Ni–Ni": 3.57}, "lowest_mixture_of_other_formulas": [{"formula": "ZrNbP", "space_group": "Pnma", "share_of_atoms": 0.321, "formation_energy_eV_per_atom": -1.201, "structure_is_from": "the Materials Project"}, {"formula": "ZrNiP", "space_group": "P6_3/mmc", "share_of_atoms": 0.321, "formation_energy_eV_per_atom": -1.253, "structure_is_from": "our own calculations"}, {"formula": "Nb4NiP", "space_group": "P4/nbm", "share_of_atoms": 0.214, "formation_energy_eV_per_atom": -0.605, "structure_is_from": "our own calculations"}, {"formula": "ZrNi3", "space_group": "P6_3/mmc", "share_of_atoms": 0.143, "formation_energy_eV_per_atom": -0.441, "structure_is_from": "the Materials Project"}], "energy_above_that_mixture_meV_per_atom": 54}, "structure": {"cell": {"a": 5.147, "b": 3.567, "c": 7.217, "beta": 110.41}, "sites": [["Zr", "2e", 0.2031, 0.25, 0.4197], ["Nb", "2e", 0.2006, 0.25, 0.9269], ["Ni", "2e", 0.6399, 0.25, 0.7987], ["P", "2e", 0.6408, 0.25, 0.277]], "relaxed_in": "r²SCAN", "before_relaxation": {"source": "a calculated one from the Open Quantum Materials Database", "space_group": "P2_1/m", "cell": {"a": 5.16, "b": 3.588, "c": 7.209, "beta": 110.28}, "sites": [["Zr", "2e", 0.2015, 0.25, 0.4209], ["Nb", "2e", 0.1991, 0.25, 0.926], ["Ni", "2e", 0.6414, 0.25, 0.7972], ["P", "2e", 0.6413, 0.25, 0.2769]]}}, "notes_on_the_results": {"notes": ["Through its 4 P, Zr shares edges with 4 Zr and 1 Nb, and corners with 4 Zr (Zr–P–Zr 82 to 139°) and 10 Nb. Through its 3 P, Nb shares edges with 1 Zr and 2 Nb, and corners with 10 Zr and 2 Nb (Nb–P–Nb 86°). That count leaves out Ni.", "The formation energy is relative to ω-Zr (lower in r²SCAN than its usual form), bcc Nb, ferromagnetic fcc Ni and black P (measured enthalpies usually start from red P or else from white P, which lies higher).", "No lower state came from starting with parallel or opposed spins."]}, "run_times": {"relaxation_and_ground_state": ["The learned potential PET-OMat, first guess at the structure, which DFT may not use (8 atoms): 11 s on 4 vCPUs (AMD EPYC).", "r²SCAN single point, 13 runs (8 atoms): from 11 s (270 k-points, light settings) to 31 s (240 k-points, spin-polarised, light settings) on 4 vCPUs (AMD EPYC), summing to 4.4 min.", "r²SCAN single point, 5 runs: from 11 s (8 atoms, 672 k-points) to 18 s (16 atoms, 135 k-points, spin-polarised, light settings) on 16 vCPUs (AMD EPYC), summing to 67 s.", "r²SCAN relaxation (8 atoms, 320 k-points, 6 steps): 11 s on 16 vCPUs (AMD EPYC).", "r²SCAN single point with band energies (8 atoms, 336 k-points, bands at 481 k-points): 12 s on 16 vCPUs (AMD EPYC).", "Together these used 42 vCPU-minutes."]}}